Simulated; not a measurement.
{"formula": "Li2PuF6", "space_group": "P-31m", "property": "electric field gradients and quadrupole couplings", "method": {"name": "r²SCAN+U (U = 1 eV on Pu)", "program": "dft", "known_error": "In our tests on 74 crystals, none a known magnet or with a U, 83 quadrupole couplings lay typically 10% from the measured ones, but small ones can be far off, and in four salts with nearly degenerate d orbitals Fe's Mössbauer splittings were mostly 1.6 to 3 times too large."}, "notes": ["The gradients are for atoms at rest. Vzz is the tensor's principal value of largest size. A coupling is the size of eQVzz/h, for the isotope's tabulated quadrupole moment Q (Stone, IAEA, INDC(NDS)-0833, 2021).", "Spin–orbit coupling is left out, which can move the gradients at and beside Pu. In our tests it moved some heavy elements' by next to nothing, and Bi's in Bi₂Se₃ by over half.", "The gradients are those of the magnetic state, whose order, uneven filling of the orbitals or slight distortion can give a site a gradient or an asymmetry that the structure's symmetry forbids. Where it makes a site's atoms differ, the largest is given. An NQR line leaves out the hyperfine field of that order, which would split it.", "The remaining notes are on the crystal's structure and ground state.", "r²SCAN+U can choose the wrong magnetic order, or give one to a crystal that really has none."], "caution": "The crystal's structure or ground state is in some doubt; see the notes after the results.", "structure": {"cell": {"a": 4.993, "c": 4.952}, "sites": [["Li", "2c", "1/3", "2/3", 0], ["Pu", "1b", 0, 0, 0.5], ["F", "6k", 0.3437, 0, 0.23]], "relaxed_in": "r²SCAN+U (U = 1 eV on Pu)", "starting_structure": "a calculated one from the Open Quantum Materials Database"}, "values": {"sites": {"Li": {"Vzz_1e21_V_per_m2": -0.023, "asymmetry": 0.0, "Vzz_axis": "along c", "isotope": "7Li", "quadrupole_coupling_size_MHz": 0.022, "highest_NQR_line_MHz": 0.011}, "Pu": {"Vzz_1e21_V_per_m2": null}, "F": {"Vzz_1e21_V_per_m2": 4.52, "asymmetry": 0.16}}}, "ground_state": {"method": "r²SCAN+U", "program": "dft", "energy_above_hull_meV_per_atom": 0, "magnetic_order": "ferromagnetic", "kind_of_order_is_decided_in_this_method": false}, "notes_on_the_results": {"notes": ["In 10²¹ V/m², Vzz comes out as −46.2 (asymmetry 0.00) at Pu. That isn't given as a value, since the f shell may be partly filled, and this calculation can't be relied on for which of its orbitals are filled.", "The remaining notes are on the crystal's structure and ground state.", "The ground state's moments on plutonium are the spins alone, without the orbital moments that spin–orbit coupling brings. The real moments on plutonium, and their order, may be quite different, or they may vanish.", "The magnetic order is undecided, since the lowest states are too close to rank with confidence.", "The electrons with a U may settle in several states, and this is the lowest that a search found in this cell."]}, "run_times": {"this_property": ["r²SCAN+U single point with electric field gradients (9 atoms, 8×8×8 k-mesh, spin-polarised): 45 s on 4 vCPUs (Intel Xeon)."]}}